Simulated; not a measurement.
{"formula": "Sr2AlSi3", "space_group": "Imm2", "property": "electron–phonon coupling and superconductivity", "method": {"name": "Harmonic phonons and their coupling to the electrons by linear response in r²SCAN, without spin–orbit coupling, and then the isotropic Eliashberg equations, with an assumed μ* of 0.13, the conventional value (arXiv:cond-mat/9604124), which we take at the phonons' root mean square energy", "program": "dft", "known_error": "In our tests on 39 superconductors it gave 0.3 to 5.5 times the measured transition temperature, and typically 1.3 times, on 20 its λ was typically 1.5 times the value inferred from experiment, and a few metals that hardly superconduct, or don't, got transitions of up to 12 K."}, "notes": ["The mesh of phonons stands for a supercell 12 Å wide. The electrons' smearing of 0.4 eV, with which the phonons were calculated, can hide a weak charge-density wave. For the sums over the Fermi surface, the phonons and their coupling were interpolated onto a much denser mesh.", "Our own script gets the gap at 0 K, which is Δ and not 2Δ, from the isotropic transition by Mitrović's fit, the coherence length from that gap, and the penetration depth from λ and the plasma energy, as means over directions for a crystal without defects."], "structure": {"cell": {"a": 4.393, "b": 4.449, "c": 14.395}, "sites": [["Sr", "2a", 0, 0, 0], ["Sr", "2b", 0, 0.5, 0.2587], ["Al", "2a", 0, 0, 0.5878], ["Si", "2a", 0, 0, 0.4177], ["Si", "2b", 0, 0.5, 0.6734], ["Si", "2b", 0, 0.5, 0.8366]], "relaxed_in": "r²SCAN", "starting_structure": "a calculated one from the Alexandria database"}, "values": {"electron_phonon_coupling_lambda": 0.5, "lambda_by_the_element_that_moves": {"Sr": 0.16, "Al": 0.09, "Si": 0.25}, "three_lowest_branches_share_of_lambda_percent": 26, "most_strongly_coupled_share_of_the_zone_that_gives_half_of_lambda_percent": 43, "superconducting_temperature_K": 1.3, "superconducting_temperature_at_other_mu_star_K": {"0.10": 2.3, "0.16": 0.69}, "superconducting_temperature_anisotropic_K": 1.5, "superconducting_temperature_by_mcmillans_formula_K": 1.6, "superconducting_temperature_by_allen_and_dynes_formula_K": 1.6, "superconducting_gap_meV": 0.2, "gap_spread_percent": 47, "london_penetration_depth_nm": 62, "coherence_length_nm": 430, "sommerfeld_coefficient_with_phonon_enhancement_mJ_per_K2_per_mol_of_formula_units": 7.5, "states_of_both_spins_at_fermi_level_per_eV_per_atom": 0.35, "plasma_energy_eV": 3.9, "root_mean_square_fermi_speed_1e6_m_per_s": 0.63, "coupling_weighted_logarithmic_mean_phonon_energy_meV": 18, "coupling_weighted_root_mean_square_phonon_energy_meV": 24, "lambda_times_mean_square_phonon_energy_meV2": 280, "phonon_energy_below_which_half_of_lambda_lies_meV": 19, "highest_phonon_energy_meV": 51}, "ground_state": {"method": "r²SCAN", "program": "dft", "energy_above_hull_meV_per_atom": 30, "magnetic_order": "none"}, "notes_on_the_results": {"notes": ["The anisotropic transition temperature is from equations that let the gap vary over the Fermi surface, and follow the density of states away from the Fermi level. At a quarter of that temperature, the middle 90% of the states at the Fermi level have gaps of 0.16 to 0.26 meV, a spread of 47% of their mean.", "With an eighth of the points on the mesh for the Fermi surface, λ comes out within 1%, and the transition within 0.1 K. The full mesh's density of states is within 3% of the converged one. The phonons' own mesh wasn't refined. The phonons were calculated directly at none of the wavevectors that would double the primitive cell, so an instability there could be missed."]}, "run_times": {"this_property": ["r²SCAN single point, 2 runs (6 atoms): 7 s (64 k-points) and 11 s (720 k-points) on 4 vCPUs (Intel Xeon).", "r²SCAN relaxation (6 atoms, 288 k-points, 4 steps): 14 s on 4 vCPUs (Intel Xeon 6975P-C).", "r²SCAN DFPT electron–phonon coupling with its ground state, Boltzmann resistivity and Eliashberg equations (6 atoms, 243 k-points, 9-point q-mesh, 4,608-point fine k- and q-mesh): 35 min on 16 vCPUs (AMD EPYC).", "Together these used 9.3 vCPU-hours."]}}